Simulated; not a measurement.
{"formula": "HgAl2Se4", "space_group": "I-4", "property": "dielectric response", "method": {"name": "r²SCAN perturbation theory, at 0 K", "program": "dft", "known_error": "In our tests against measurements, in r²SCAN, electronic permittivities of main-group and closed-shell compounds were typically 4% too high (65 crystals), and static ones under 20 were 4% off (85, mostly measured at room temperature)."}, "notes": ["The indices and the reflectance, at normal incidence, hold well below the gap and above the vibrations, and the polarisability is by Clausius and Mossotti's relation. A single permittivity is a mean over directions, and the single index and the reflectance follow from the mean electronic permittivity. The principal indices are listed lowest first, and the birefringence is their spread.", "Tensors have x along a and y in the plane of a and b, and a Born tensor is that of the atom at its site's listed position, with a row for each direction of the field. An element's sites are numbered in the structure's order.", "The listed frequencies are harmonic, at Γ and transverse, with each degenerate set given once. Stability away from Γ wasn't calculated.", "The static permittivity is for a cell that keeps its shape, so it leaves out any part from a piezoelectric strain.", "The values leave out spin–orbit coupling.", "The remaining notes are on the crystal's structure and ground state.", "The gap in r²SCAN is typically 20 to 30% too narrow, by our tests.", "With spin–orbit coupling a gap in r²SCAN is usually too narrow, so it needn't be nearer the real one than the gap without."], "caution": "Some of these results are doubtful; see the notes after them.", "structure": {"cell": {"a": 5.811, "c": 10.819}, "sites": [["Hg", "2a", 0, 0, 0], ["Al", "2b", 0, 0, 0.5], ["Al", "2c", 0, 0.5, 0.25], ["Se", "8g", 0.2279, 0.2307, 0.6377]], "relaxed_in": "r²SCAN", "starting_structure": "a measured one from the Crystallography Open Database"}, "values": {"static_permittivity": 11.0, "electronic_permittivity": 6.36, "ionic_permittivity": 4.6, "refractive_index": 2.52, "principal_refractive_indices": [2.46, 2.552, 2.552], "birefringence": 0.092, "reflectance_below_the_gap": 0.187, "electronic_polarisability_Å3_per_formula_unit": 28.0, "static_permittivity_tensor": [[11.5, 0, 0], [0, 11.5, 0], [0, 0, 9.97]], "electronic_permittivity_tensor": [[6.51, 0, 0], [0, 6.51, 0], [0, 0, 6.05]], "born_charges_e": [{"site": "Hg", "mean": 2.61, "tensor": [[2.78, -0.24, 0], [0.24, 2.78, 0], [0, 0, 2.26]]}, {"site": "Al1", "mean": 2.57, "tensor": [[2.77, 0.47, 0], [-0.47, 2.77, 0], [0, 0, 2.18]]}, {"site": "Al2", "mean": 2.52, "tensor": [[2.28, 0.28, 0], [-0.28, 2.28, 0], [0, 0, 3.0]]}, {"site": "Se", "mean": -1.93, "tensor": [[-2.04, -0.61, -0.55], [-0.36, -1.88, 0.28], [-0.51, 0.48, -1.86]]}], "infrared_active_frequencies_cm-1": [50, 53, 118, 130, 157, 177, 309, 332, 365, 374], "permittivity_that_each_adds": [1.76, 0.43, 0.11, 0.11, 0.45, 0.21, 0.5, 0.54, 0.43, 0.06], "other_optical_frequencies_cm-1": [133, 177, 212], "highest_polar_longitudinal_frequency_cm-1": 392}, "ground_state": {"method": "r²SCAN", "program": "dft", "energy_above_hull_meV_per_atom": 0, "magnetic_order": "none"}, "notes_on_the_results": {"notes": ["The k-mesh may be coarse for the vibrations. It wasn't refined further, since a small error in their forces would change the static permittivity by under 4%.", "Of the 4.60 that the ions add to the mean permittivity, 1.76 comes from the vibration at 50 cm⁻¹ (kinetic energy 48% Se and 46% Hg), 0.54 from that at 332 cm⁻¹ (79% Al and 21% Se) and 0.50 from that at 309 cm⁻¹ (77% Al and 23% Se). The polar vibrations' mean frequency, weighted by what each adds and taken over inverse squares, is 71 cm⁻¹.", "The lowest optical vibration's kinetic energy is 48% Se and 46% Hg, and the highest one's 86% Al and 13% Se.", "The remaining notes are on the crystal's structure and ground state.", "Learned potentials relaxed some other structures of this formula and put them higher, and DFT didn't calculate them, so one may still be lower."]}, "run_times": {"this_property": ["r²SCAN DFPT Γ-point phonons, permittivity and Born charges with their ground state (7 atoms, 75 k-points, 7×7×7 k-mesh for the density and further k-points of its own for the field's response): 49 s on 16 vCPUs (AMD EPYC)."]}}